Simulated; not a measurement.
{"formula": "SrNi2Sn2", "space_group": "P4/nmm", "property": "surface energy and work function", "of": {"face": "(1 0 1)", "termination": "half a plane of Sr, with NiSn at 1.06 Å beneath it as cut"}, "method": {"name": "r²SCAN on a slab", "program": "dft", "known_error": "In our r²SCAN tests, work functions were 0.2 eV too low on average and up to 0.7 (37 faces of 16 crystals), and five elements' mean surface energies within 21% of measurement; compounds' are untested."}, "notes": ["The slab has no spin, so any moment that Ni would take up at the face is left out.", "The surface stress is rough: in our test on one face of a metal, it went from 0.8 to 1.9 N/m with the mesh and the thickness.", "The cut leaves half of one plane on each side, and a face that ends in a whole plane can have very different values.", "The cut breaks 19.8 Sr–Ni (3.36 to 3.44 Å), 11.9 Sr–Sn (3.42 to 3.47 Å), 7.9 Ni–Sn (2.56 to 2.60 Å) and 4.0 Sn–Sn (3.17 Å) bonds per nm², for the two new faces together.", "The slab is bare and stoichiometric. A learned potential (PET-OMat) chose its cut and starting positions, from which r²SCAN relaxed it, with its middle held. A reconstruction may have been missed, and no other thickness was tried.", "The values leave out spin–orbit coupling."], "values": {"surface_energy_J_per_m2": 1.04, "work_function_eV": 3.0, "tensile_surface_stress_averaged_over_directions_N_per_m": 0.7, "outer_atoms_move_out_from_slab_middle_A": {"Sr": -0.18}}, "structure": {"origin_choice": 2, "cell": {"a": 4.483, "c": 10.31}, "sites": [["Sr", "2c", 0.25, 0.25, 0.2426], ["Ni", "2a", 0.75, 0.25, 0], ["Ni", "2c", 0.25, 0.25, 0.6279], ["Sn", "2b", 0.75, 0.25, 0.5], ["Sn", "2c", 0.25, 0.25, 0.8807]], "relaxed_in": "r²SCAN", "starting_structure": "a calculated one from the Open Quantum Materials Database", "slab": {"atoms": 30, "thickness_A": 12.3, "surface_cell": {"a": 4.48, "b": 11.24, "gamma": 90.0}}}, "ground_state": {"method": "r²SCAN", "program": "dft", "energy_above_hull_meV_per_atom": 22, "magnetic_order": "none"}, "notes_on_the_results": {"notes": ["Another cut of this face gives 1.06 J/m², as the mean of its two sides.", "Another cut of this face gives 1.04 J/m²."]}, "run_times": {"this_property": ["The learned potential PET-OMat, first guess at the structure, which DFT may not use (10 atoms): 8 s on 4 vCPUs (Intel Xeon).", "The learned potential PET-OMat, screening and relaxations of candidate slabs, 4 runs (at most 112 atoms): from 31 s (1 face) to 6.7 min (13 faces) on 16 vCPUs, summing to 8.6 min.", "r²SCAN relaxation in a fixed cell, 6 runs (cell with vacuum): from 40 s (30 atoms, 36 k-points, 4 steps) to 4.3 min (60 atoms, 20 k-points, 4 steps) on 16 vCPUs (Intel Xeon), summing to 10 min.", "r²SCAN single point, 11 runs: from 12 s (10 atoms, 1,183 k-points) to 3.5 min (60 atoms, 35 k-points, cell with vacuum) on 16 vCPUs, summing to 10 min.", "Together these used 7.7 vCPU-hours.", "These runs were for 6 cuts of its faces together."]}}